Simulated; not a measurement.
{"formula": "Cs4Ta2S11", "space_group": "Pca2_1", "property": "effective masses", "method": {"name": "r²SCAN+rVV10 without spin–orbit coupling or phonons, as the bare bands' conductivity masses, averaged over each edge's carriers at 300 K", "program": "The DFT code and BoltzTraP2 26.3.1", "known_error": "We have no test on bands as narrow as its holes', whose masses depend strongly on the functional, and whose real carriers often hop as small polarons, while in our tests the electrons' masses of 12 semiconductors were 8% off HSE06's."}, "notes": ["A carrier's mass is the harmonic mean over directions.", "The distance to the next band is the least at one k-point, among the states within 0.1 eV of the edge.", "A density-of-states mass gives the effective density of states at 300 K, and can lie under the conductivity mass where a band isn't parabolic.", "Spin–orbit coupling on its heavy atoms can change the masses markedly.", "Coordinates of k are in the reciprocal axes of the conventional cell.", "The remaining notes are on the crystal's structure and ground state.", "The gap in r²SCAN+rVV10 is typically 20 to 30% too narrow, by our tests."], "structure": {"cell": {"a": 13.848, "b": 8.001, "c": 18.224}, "sites": [["Cs", "4a", 0.0435, 0.1934, 0], ["Cs", "4a", 0.0717, 0.1791, 0.3016], ["Cs", "4a", 0.2065, 0.8137, 0.1508], ["Cs", "4a", 0.2339, 0.6604, 0.9004], ["Ta", "4a", 0.0787, 0.2656, 0.745], ["Ta", "4a", 0.1273, 0.2254, 0.5586], ["S", "4a", 0.03, 0.4645, 0.6461], ["S", "4a", 0.0337, 0.7391, 0.0055], ["S", "4a", 0.0419, 0.0491, 0.6509], ["S", "4a", 0.0591, 0.7419, 0.3091], ["S", "4a", 0.0705, 0.4154, 0.4593], ["S", "4a", 0.112, 0.5642, 0.7313], ["S", "4a", 0.1734, 0.0371, 0.8008], ["S", "4a", 0.1916, 0.0185, 0.4913], ["S", "4a", 0.193, 0.2692, 0.8488], ["S", "4a", 0.2386, 0.4208, 0.0737], ["S", "4a", 0.2498, 0.2487, 0.6585]], "relaxed_in": "r²SCAN+rVV10", "starting_structure": "a measured one from the Crystallography Open Database"}, "values": {"electron_mass_mₑ": 2.6, "electron_masses_by_direction_mₑ": {"along c": 1.4, "along b": 3.4, "along a": 6.1}, "electron_density_of_states_mass_mₑ": 3.0, "effective_density_of_conduction_states_at_300_K_per_cm3": 1.3e+20, "conduction_bottom_at": "zone-boundary point k = (0, 0.5, 0)", "distance_to_the_next_conduction_band_eV": 0.0, "hole_mass_mₑ": 13, "hole_masses_by_direction_mₑ": {"along b": 6.1, "along c": 29, "along a": 41}, "hole_density_of_states_mass_mₑ": 10, "effective_density_of_valence_states_at_300_K_per_cm3": 8e+20, "valence_top_at": "zone-boundary point k = (0, 0.5, 0)", "distance_to_the_next_valence_band_eV": 0.0}, "ground_state": {"method": "r²SCAN+rVV10", "program": "dft", "energy_above_hull_meV_per_atom": 2, "magnetic_order": "none"}, "notes_on_the_results": {"notes": ["Two bands meet at the valence top, to within 5 meV."]}, "run_times": {"this_property": ["r²SCAN+rVV10 single point with band energies, 7 runs (68 atoms, 6 k-points): from 13 s (bands at 1 k-point) to 21 min (bands at 320 k-points) on 16 vCPUs, summing to 49 min.", "BoltzTraP2, band interpolation and Boltzmann transport (68 atoms, 26 bands, 296 irreducible k-points): 15 s on 4 vCPUs (AMD EPYC).", "Together these used 13 vCPU-hours."]}}